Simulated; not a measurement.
{"step": "BN* → B* + N*", "face": "NiSi₂(111)", "about": "Part of a survey of atoms and small clusters of C, B, Si and P, some with N or O, which a precursor or co-reactant might leave in the thermal atomic layer deposition of NiSi2 on itself. The slab was cut from the crystal at rev-vdW-DF2's lattice (a = 5.437 Å), and is 10.9 Å thick, with its lowest 50% of atoms held and Si outermost. In rev-vdW-DF2 it had the lowest surface energy of 18 endings of 9 low-index faces that aren't polar, each in its smallest cell, at chemical potentials midway between those of the film's equilibria with its two neighbouring solids. In rev-vdW-DF2's tests of this slab with Cl, CO and an adatom, a finer k-mesh than the energies' moved an energy of adsorption by up to 0.02 eV (2.5%), a wider cell (where the site was the same) by 0.009 eV (1.1%), and more held layers by 0.01 eV (1.2%), where the percentages are of those energies' mean size.", "method": "Plane-wave PAW DFT in our DFT code. rev-vdW-DF2 made the structures and vibrations, from starts that learned potentials proposed, and r²SCAN+rVV10, optB88-vdW and RPBE are single points on those structures. optB88-vdW is close kin to rev-vdW-DF2, so their agreement shows little, and RPBE has no dispersion, so it binds large fragments too weakly. A star marks what is adsorbed. Each fragment is alone in its cell on a clean face, where a film that grows is crowded and rough. Energies are electronic, with no zero-point energy unless they say so. The slab is Ni36Si72, with its lowest 54 atoms held, in a cell of 1.15 nm² by 25 Å, with a dipole correction. Its k-mesh is 2×2 shifted for structures and 3×3 shifted for energies, which are extrapolated from a Gaussian smearing of 0.2 eV. Each energy had a search for lower electronic states. rev-vdW-DF2's also tested for a magnet, and the other methods have spin only where it found one. Wavenumbers are with the slab held still, so by the reduced mass the stretch of a bond to one of its atoms is too low, by up to about half where that atom is much the lighter. Reactants and products are each at their lowest found, and apart, from runs that aren't among those timed here. Atoms count as bonded within 1.22 times the sum of their covalent radii plus 0.1 Å, and hollows of different stacking aren't told apart.", "search": "The learned potential PET-MAD began 18 scans and 40 guesses with the bonds half made, and refined the lowest, which it also tried at 24 other places. Another learned potential climbed from 32 copies of the lowest tops. DFT tried 1 of the lowest paths, and a lower one may exist. Moves between sites and conformers are taken to be faster than the step. One calculator jumped between all these structures, which is the likely cause of any warning on its trajectory's energy.", "known_errors": ["Against 15 barriers of small molecules on Ru, Rh, Ir and NiAl, derived from measurements (three are those of functionals that match molecular beams, one of them RPBE), the mean absolute error was 0.41 eV (46% of the mean size) in rev-vdW-DF2, 0.50 (55%) in r²SCAN+rVV10, 0.35 (39%) in optB88-vdW and 0.16 (18%) in RPBE. On average rev-vdW-DF2 put the 7 from the gas 0.56 eV (77%) too low, the 5 splittings on the surface 0.29 eV (31%) too low and the 3 recombinations 0.28 eV (22%) too high. In rev-vdW-DF2, 29 differences between them of over 0.2 eV (0.87 on average) were 58% off, and 86% had the right sign. So rev-vdW-DF2 missed our pass mark (0.2 eV and 25%, with differences under 50% off and 85% right in sign). RPBE met it. Trends between faces are barely tested. No measured case had a halogen, a precursor or a large ligand, or was on Mo or a silicide.", "No measured case had B, Si, P, a bare cluster or a C–C scission, and the error in an energy of formation grows with each atom.", "A random 162 steps were searched again on PET-MAD alone, about three times as hard and from another seed. In rev-vdW-DF2 its top was over 0.1 eV lower (about 14% of a typical barrier) in 24, and that much higher in 11. Only 10 of the lower ones were converged saddles that lead to the products, and those were at most 0.5 eV lower.", "As a test of the program alone, VASP made r²SCAN+rVV10 single points on the same structures for 1099 steps of smaller fragments without spin. Its barriers differed from our DFT code's by a mean 0.004 eV (0.6% of their mean size), and by at most 0.03."], "outcome": "The top is a saddle that was converged on DFT's forces, with a negative curvature along its mode. DFT relaxations from its two sides gave the structures before and after it. Those could stop at 0.05 eV/Å, so either may be a shelf and no true minimum.", "top_above_the_reactants_eV": {"rev-vdW-DF2": 2.24, "r²SCAN+rVV10": 2.49, "optB88-vdW": 2.2, "RPBE": 2.23, "range": "0.29 eV, 13% of their mean size (0.29 eV without RPBE)"}, "reaction_energy_eV": {"rev-vdW-DF2": 2.01, "r²SCAN+rVV10": 2.49, "optB88-vdW": 1.88, "RPBE": 1.9, "range": "0.61 eV, 29% of their mean size (0.61 eV without RPBE)", "signs": "agree"}, "rates": {"about": "By transition-state theory, at kT/h over the highest in free energy of the top and the two sides, with no tunnelling, diffusion or count of equivalent paths. Where two fragments meet, a constant is per site, and is to be multiplied by both coverages. The adsorbate's atoms vibrate harmonically on a rigid slab, with imaginary modes and those under 50 cm⁻¹ raised to that, which understates the entropy of what is loosely bound.", "°C": [200, 300, 400], "forward": {"rev-vdW-DF2_zero_point_change_to_the_top_eV": -0.04, "rev-vdW-DF2_prefactor_over_the_top_at_300_°C_per_s": "2.6e+12", "log10_rate_constant_per_s": {"rev-vdW-DF2": [-11.0, -6.9, -4.0], "r²SCAN+rVV10": [-13.8, -9.2, -5.9], "optB88-vdW": [-10.6, -6.6, -3.7], "RPBE": [-10.9, -6.9, -4.0], "range": [3.2, 2.6, 2.2], "range_without_RPBE": [3.2, 2.6, 2.2]}}, "backward": {"rev-vdW-DF2_zero_point_change_to_the_top_eV": -0.02, "rev-vdW-DF2_prefactor_over_the_top_at_300_°C_per_s": "7.9e+12", "log10_rate_constant_per_s": {"rev-vdW-DF2": [10.6, 11.0, 11.3], "r²SCAN+rVV10": [13.0, 13.0, 13.1], "optB88-vdW": [9.6, 10.2, 10.7], "RPBE": [9.5, 10.1, 10.5], "range": [3.5, 2.9, 2.6], "range_without_RPBE": [3.4, 2.8, 2.4]}}}, "in_rev-vdW-DF2": {"apart": {"BN*": "B to 1 Ni and 1 Si; N to 1 Si", "B*": "B to 1 Ni and 3 Si", "N*": "N to 1 Ni and 2 Si"}, "along_the_path": {"before": {"eV_against_the_top_on_the_structures_mesh": -2.12, "parting_B1–N2_Å": 1.35, "bonded": "B to 1 Ni and 2 Si; N to 1 Ni and 1 Si"}, "top": {"eV_against_the_top_on_the_structures_mesh": 0.0, "parting_B1–N2_Å": 2.28, "bonded": "B to 1 Ni and 3 Si; N to 1 Ni and 2 Si"}, "after": {"eV_against_the_top_on_the_structures_mesh": -0.37, "parting_B1–N2_Å": 2.9, "bonded": "B to 2 Ni and 4 Si; N to 1 Ni and 2 Si"}}, "at_the_top": {"bonds_to_the_slab_Å": {"B1–Si(s)": [2.0, 2.01, 2.3], "B1–Ni(s)": [2.07], "N2–Si(s)": [1.73, 1.77], "N2–Ni(s)": [2.12]}, "bader_charge_e": -2.7, "bader_charges_e": {"B1": -0.91, "N2": -1.79}, "work_function_eV": {"clean": 4.74, "with_it": 4.88}, "d_band_centre_of_the_bonded_atoms_when_clean_eV": -2.67, "largest_move_of_a_slab_atom_Å": 1.18, "wavenumbers_cm-1": "208i 294 401 444 654 714", "structure_Å": "B1 0.00 0.00 0.68; N2 0.37 2.22 1.05; Si(s) -0.10 -0.93 -1.43; Ni(s) -0.07 1.40 -0.86; Si(s) -1.94 0.08 0.14; Si(s) 1.69 1.07 0.81; Si(s) -0.02 3.62 0.11"}}, "notes_on_the_results": {"doubts": ["The top moves an atom of the slab by 1.18 Å, so it doesn't simply lie on the face as that was cut.", "The minimum just after the top lies 0.24 eV below the products apart, so the way back from there is that much higher."]}, "run_times": ["a search for a fragment's poses with the learned potential PET-MAD (110 atoms): 173 s on 16 vCPUs (AMD EPYC).", "a search for a step's saddles with the learned potential PET-MAD (110 atoms): 1,431 s on 16 vCPUs (AMD EPYC).", "rev-vdW-DF2 search for a saddle and its ends in our DFT code, with the learned potential PET-MAD choosing the steps (110 atoms): 1,615 s on 16 vCPUs (Intel Xeon).", "rev-vdW-DF2 relaxation of a slab in our DFT code (108 atoms): 33 s on 16 vCPUs (AMD EPYC).", "rev-vdW-DF2 single point on a slab in our DFT code, with a search for lower electronic states, 3 runs (108 to 110 atoms): 17 to 313 s each on 16 vCPUs (AMD EPYC).", "r²SCAN+rVV10 single point on a slab in our DFT code, with a search for lower electronic states, 2 runs (108 to 110 atoms): 141 to 144 s each on 16 vCPUs (AMD EPYC).", "optB88-vdW single point on a slab in our DFT code, with a search for lower electronic states, 2 runs (108 to 110 atoms): 29 to 150 s each on 16 vCPUs (AMD EPYC, Intel Xeon).", "RPBE single point on a slab in our DFT code, with a search for lower electronic states, 2 runs (108 to 110 atoms): 36 to 41 s each on 16 vCPUs (AMD EPYC).", "searches for saddles and their ends with a learned potential, and not DFT (110 atoms): 24 s on one shared H100.", "rev-vdW-DF2 force constants of an adsorbate by finite differences in our DFT code (110 atoms): 222 s on 16 vCPUs (Intel Xeon)."]}